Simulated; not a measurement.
{"material": "amorphous NdTaO₄ on GaN", "family": "amorphous insulators on GaN and silicon carbide", "design": {"channel": "GaN", "host": "Ta", "guest": "Nd", "share": 0.5, "nitrogen": 0}, "what": "one periodic stack of amorphous NdTaO₄ and GaN(0001), with two interfaces", "formula": "Ga120Nd17Ta17H18N120O77", "method": "Quenched from the melt with the learned potential PET-MAD, and partly relaxed in r²SCAN (our DFT code) with the channel's inner planes held. The barriers use this stack's line-up, HSE06 edges for the channel, and dielectric-dependent PBE0 edges for the vibrating glass. The channel is two mirrored halves, whose backs are capped with hydrogen and face each other across a gap.", "check_against_measurements": {"summary": "Barriers for holes were compared with 18 photoemission values from three groups, mostly of simple oxides on GaN. A change of insulator within one group's values was 0.63 eV off, against 1.03 eV for predicting no change, but among the metal oxides alone it was hardly better than predicting no change. Barriers for electrons failed the same check (1.6 eV off, no better than no change), and oxynitrides, the interface's own dipole and the other properties are unchecked.", "properties": {"barrier for holes": {"bar": "missed, with an error in a change of 0.63 eV, where 0.5 was allowed and predicting no change gives 1.03", "least_change_taken_as_resolved": "0.65 eV"}}, "failed": {"barrier for electrons": "an error in a change of 1.63 eV, against a bar of 0.50 and 1.60 for predicting no change"}}, "known_limit": "Against 12 measured cases on GaN and SiC, ten of this method's conduction edges were within about 0.8 eV, as often high as low. MgO's was about 3 eV too low, and that of an oxide of Al and Ti 1.5 eV too high. So a change in the barrier for electrons between insulators was no better than predicting none. Where our DFT code holds a lanthanide's 4f shell in the core, it uses pslibrary's PAW files with an added f projector. That projector was set by agreement with VASP, so a repeat in VASP isn't wholly independent.", "caveats": ["The learned potential treated Nd as La. DFT has Nd with its 4f shell in the core, so the edges leave out any 4f levels.", "By our own rule, a cell is partly crystallised if its cations' strongest Bragg peak is over half a perfect crystal's. Glassy ones have 0.15 to 0.4 of it, and some lie between.", "The hybrid's gaps of these glasses can miss those of real films by about 2 eV either way. Silica's is 9.9 eV against a measured 8.9 (Afanas'ev and Stesmans, 2000), and MgO's barriers on GaN are 2.3 eV for holes and 0.1 for electrons, against a measured 1.2 and 2.8 (Supardan and colleagues, 2019)."], "against_photoemission": "This very pair wasn't compared. In the check's Ta₂O₅ on GaN, the insulator's conduction edge over the channel's valence edge is 0.78 eV above one group's measured value, and the barrier for holes is 0.44 eV above one group's measured value. This design may miss by another amount.", "quench_ps": 13.8, "partly_crystallised": false, "strongest_bragg_peak_of_the_cations": 0.293, "barriers_ev": {"electrons": 1.609, "holes": 1.152}, "r2scan_gap_at_one_k_point_ev": 2.135, "largest_force_left_ev_angstrom": 0.094, "structure_from_learned_potential": {"lattice_angstrom": [[9.567, 5.524, 0.0], [-9.567, 5.524, 0.0], [0.0, 0.0, 46.421]], "sites_fractional": [["Ga", 0.9991, 0.496, 0.6029], ["Ga", 0.1599, 0.8276, 0.6043], ["Ga", 0.9972, 0.996, 0.6019], ["Ga", 0.1643, 0.326, 0.6033], ["Ga", 0.327, 0.6613, 0.6053], ["Ga", 0.3348, 0.1629, 0.6022], ["Ga", 0.4956, 0.4972, 0.6044], ["Ga", 0.6644, 0.8291, 0.6048], ["Ga", 0.4935, 0.9945, 0.6057], ["Ga", 0.6627, 0.3306, 0.6033], ["Ga", 0.8272, 0.6565, 0.6032], ["Ga", 0.8295, 0.1643, 0.6056], ["N", 0.1636, 0.6631, 0.5899], ["N", 0.3289, 0.9937, 0.5901], ["N", 0.166, 0.1608, 0.5892], ["N", 0.33, 0.4963, 0.5908], ["N", 0.4972, 0.8288, 0.5917], ["N", 0.4976, 0.333, 0.5898], ["N", 0.6626, 0.663, 0.5907], ["N", 0.8297, 0.9982, 0.591], ["N", 0.6624, 0.1624, 0.5915], ["N", 0.8311, 0.4933, 0.5896], ["N", 0.9919, 0.8262, 0.5901], ["N", 0.9969, 0.3262, 0.5907], ["Ga", 0.1668, 0.6665, 0.5483], ["Ga", 0.333, 0.9988, 0.5483], ["Ga", 0.1669, 0.1662, 0.5477], ["Ga", 0.3332, 0.5, 0.5486], ["Ga", 0.4995, 0.8328, 0.5492], ["Ga", 0.4998, 0.3338, 0.548], ["Ga", 0.6661, 0.6665, 0.5485], ["Ga", 0.8325, 0.0, 0.5486], ["Ga", 0.666, 0.1657, 0.549], ["Ga", 0.8333, 0.4992, 0.5479], ["Ga", 0.9994, 0.8322, 0.5482], ["Ga", 0.9993, 0.3319, 0.5485], ["N", 0.0, 0.5, 0.5347], ["N", 0.1667, 0.8333, 0.5347], ["N", 0.0, 0.0, 0.5347], ["N", 0.1667, 0.3333, 0.5347], ["N", 0.3333, 0.6667, 0.5347], ["N", 0.3333, 0.1667, 0.5347], ["N", 0.5, 0.5, 0.5347], ["N", 0.6667, 0.8333, 0.5347], ["N", 0.5, 0.0, 0.5347], ["N", 0.6667, 0.3333, 0.5347], ["N", 0.8333, 0.6667, 0.5347], ["N", 0.8333, 0.1667, 0.5347], ["Ga", 0.0, 0.5, 0.4925], ["Ga", 0.1667, 0.8333, 0.4925], ["Ga", 0.0, 0.0, 0.4925], ["Ga", 0.1667, 0.3333, 0.4925], ["Ga", 0.3333, 0.6667, 0.4925], ["Ga", 0.3333, 0.1667, 0.4925], ["Ga", 0.5, 0.5, 0.4925], ["Ga", 0.6667, 0.8333, 0.4925], ["Ga", 0.5, 0.0, 0.4925], ["Ga", 0.6667, 0.3333, 0.4925], ["Ga", 0.8333, 0.6667, 0.4925], ["Ga", 0.8333, 0.1667, 0.4925], ["N", 0.1667, 0.6667, 0.4787], ["N", 0.3333, 1.0, 0.4787], ["N", 0.1667, 0.1667, 0.4787], ["N", 0.3333, 0.5, 0.4787], ["N", 0.5, 0.8333, 0.4787], ["N", 0.5, 0.3333, 0.4787], ["N", 0.6667, 0.6667, 0.4787], ["N", 0.8333, 1.0, 0.4787], ["N", 0.6667, 0.1667, 0.4787], ["N", 0.8333, 0.5, 0.4787], ["N", 0.0, 0.8333, 0.4787], ["N", 1.0, 0.3333, 0.4787], ["Ga", 0.1667, 0.6667, 0.4366], ["Ga", 0.3333, 1.0, 0.4366], ["Ga", 0.1667, 0.1667, 0.4366], ["Ga", 0.3333, 0.5, 0.4366], ["Ga", 0.5, 0.8333, 0.4366], ["Ga", 0.5, 0.3333, 0.4366], ["Ga", 0.6667, 0.6667, 0.4366], ["Ga", 0.8333, 1.0, 0.4366], ["Ga", 0.6667, 0.1667, 0.4366], ["Ga", 0.8333, 0.5, 0.4366], ["Ga", 0.0, 0.8333, 0.4366], ["Ga", 1.0, 0.3333, 0.4366], ["N", 0.0, 0.5, 0.4228], ["N", 0.1667, 0.8333, 0.4228], ["N", 0.0, 0.0, 0.4228], ["N", 0.1667, 0.3333, 0.4228], ["N", 0.3333, 0.6667, 0.4228], ["N", 0.3333, 0.1667, 0.4228], ["N", 0.5, 0.5, 0.4228], ["N", 0.6667, 0.8333, 0.4228], ["N", 0.5, 0.0, 0.4228], ["N", 0.6667, 0.3333, 0.4228], ["N", 0.8333, 0.6667, 0.4228], ["N", 0.8333, 0.1667, 0.4228], ["Ga", 0.0, 0.5, 0.3806], ["Ga", 0.1667, 0.8333, 0.3806], ["Ga", 0.0, 0.0, 0.3806], ["Ga", 0.1667, 0.3333, 0.3806], ["Ga", 0.3333, 0.6667, 0.3806], ["Ga", 0.3333, 0.1667, 0.3806], ["Ga", 0.5, 0.5, 0.3806], ["Ga", 0.6667, 0.8333, 0.3806], ["Ga", 0.5, 0.0, 0.3806], ["Ga", 0.6667, 0.3333, 0.3806], ["Ga", 0.8333, 0.6667, 0.3806], ["Ga", 0.8333, 0.1667, 0.3806], ["N", 0.1667, 0.6667, 0.3668], ["N", 0.3333, 1.0, 0.3668], ["N", 0.1667, 0.1667, 0.3668], ["N", 0.3333, 0.5, 0.3668], ["N", 0.5, 0.8333, 0.3668], ["N", 0.5, 0.3333, 0.3668], ["N", 0.6667, 0.6667, 0.3668], ["N", 0.8333, 1.0, 0.3668], ["N", 0.6667, 0.1667, 0.3668], ["N", 0.8333, 0.5, 0.3668], ["N", 0.0, 0.8333, 0.3668], ["N", 1.0, 0.3333, 0.3668], ["H", 0.3333, 1.0, 0.3449], ["H", 0.1667, 0.1667, 0.3449], ["H", 0.3333, 0.5, 0.3449], ["H", 0.5, 0.8333, 0.3449], ["H", 0.6667, 0.6667, 0.3449], ["H", 0.6667, 0.1667, 0.3449], ["H", 0.8333, 0.5, 0.3449], ["H", 0.0, 0.8333, 0.3449], ["H", 1.0, 0.3333, 0.3449], ["Ga", 0.9957, 0.5005, 0.0001], ["Ga", 0.1677, 0.836, 0.0076], ["Ga", 0.0029, 0.0078, 0.0], ["Ga", 0.1658, 0.3375, 0.0028], ["Ga", 0.3322, 0.671, 0.0001], ["Ga", 0.3392, 0.1705, 0.9975], ["Ga", 0.4885, 0.4933, 0.0012], ["Ga", 0.6611, 0.8341, 0.9978], ["Ga", 0.5055, 0.0034, 0.0013], ["Ga", 0.6677, 0.3465, 0.9987], ["Ga", 0.841, 0.6749, 0.9975], ["Ga", 0.8302, 0.1702, 0.0016], ["N", 0.1634, 0.6666, 0.014], ["N", 0.3359, 0.0026, 0.0134], ["N", 0.1719, 0.1711, 0.0134], ["N", 0.3291, 0.5062, 0.015], ["N", 0.4991, 0.8344, 0.0146], ["N", 0.498, 0.3331, 0.0147], ["N", 0.6668, 0.667, 0.0109], ["N", 0.8306, 0.9997, 0.0125], ["N", 0.6655, 0.1756, 0.014], ["N", 0.8357, 0.5091, 0.0135], ["N", 0.0018, 0.8396, 0.014], ["N", 0.9982, 0.3366, 0.0152], ["Ga", 0.1663, 0.6646, 0.0568], ["Ga", 0.3357, 0.0027, 0.0565], ["Ga", 0.1682, 0.1672, 0.0557], ["Ga", 0.3332, 0.5011, 0.0566], ["Ga", 0.5004, 0.8332, 0.0562], ["Ga", 0.5, 0.3329, 0.056], ["Ga", 0.6669, 0.6668, 0.0546], ["Ga", 0.8323, 0.9995, 0.0554], ["Ga", 0.6669, 0.1688, 0.0559], ["Ga", 0.8332, 0.501, 0.0556], ["Ga", 0.9979, 0.8334, 0.0567], ["Ga", 0.9997, 0.3338, 0.0566], ["N", 0.0, 0.5, 0.0697], ["N", 0.1667, 0.8333, 0.0697], ["N", 0.0, 0.0, 0.0697], ["N", 0.1667, 0.3333, 0.0697], ["N", 0.3333, 0.6667, 0.0697], ["N", 0.3333, 0.1667, 0.0697], ["N", 0.5, 0.5, 0.0697], ["N", 0.6667, 0.8333, 0.0697], ["N", 0.5, 0.0, 0.0697], ["N", 0.6667, 0.3333, 0.0697], ["N", 0.8333, 0.6667, 0.0697], ["N", 0.8333, 0.1667, 0.0697], ["Ga", 0.0, 0.5, 0.1119], ["Ga", 0.1667, 0.8333, 0.1119], ["Ga", 0.0, 0.0, 0.1119], ["Ga", 0.1667, 0.3333, 0.1119], ["Ga", 0.3333, 0.6667, 0.1119], ["Ga", 0.3333, 0.1667, 0.1119], ["Ga", 0.5, 0.5, 0.1119], ["Ga", 0.6667, 0.8333, 0.1119], ["Ga", 0.5, 0.0, 0.1119], ["Ga", 0.6667, 0.3333, 0.1119], ["Ga", 0.8333, 0.6667, 0.1119], ["Ga", 0.8333, 0.1667, 0.1119], ["N", 0.1667, 0.6667, 0.1257], ["N", 0.3333, 1.0, 0.1257], ["N", 0.1667, 0.1667, 0.1257], ["N", 0.3333, 0.5, 0.1257], ["N", 0.5, 0.8333, 0.1257], ["N", 0.5, 0.3333, 0.1257], ["N", 0.6667, 0.6667, 0.1257], ["N", 0.8333, 1.0, 0.1257], ["N", 0.6667, 0.1667, 0.1257], ["N", 0.8333, 0.5, 0.1257], ["N", 0.0, 0.8333, 0.1257], ["N", 1.0, 0.3333, 0.1257], ["Ga", 0.1667, 0.6667, 0.1678], ["Ga", 0.3333, 1.0, 0.1678], ["Ga", 0.1667, 0.1667, 0.1678], ["Ga", 0.3333, 0.5, 0.1678], ["Ga", 0.5, 0.8333, 0.1678], ["Ga", 0.5, 0.3333, 0.1678], ["Ga", 0.6667, 0.6667, 0.1678], ["Ga", 0.8333, 1.0, 0.1678], ["Ga", 0.6667, 0.1667, 0.1678], ["Ga", 0.8333, 0.5, 0.1678], ["Ga", 0.0, 0.8333, 0.1678], ["Ga", 1.0, 0.3333, 0.1678], ["N", 0.0, 0.5, 0.1816], ["N", 0.1667, 0.8333, 0.1816], ["N", 0.0, 0.0, 0.1816], ["N", 0.1667, 0.3333, 0.1816], ["N", 0.3333, 0.6667, 0.1816], ["N", 0.3333, 0.1667, 0.1816], ["N", 0.5, 0.5, 0.1816], ["N", 0.6667, 0.8333, 0.1816], ["N", 0.5, 0.0, 0.1816], ["N", 0.6667, 0.3333, 0.1816], ["N", 0.8333, 0.6667, 0.1816], ["N", 0.8333, 0.1667, 0.1816], ["Ga", 0.0, 0.5, 0.2238], ["Ga", 0.1667, 0.8333, 0.2238], ["Ga", 0.0, 0.0, 0.2238], ["Ga", 0.1667, 0.3333, 0.2238], ["Ga", 0.3333, 0.6667, 0.2238], ["Ga", 0.3333, 0.1667, 0.2238], ["Ga", 0.5, 0.5, 0.2238], ["Ga", 0.6667, 0.8333, 0.2238], ["Ga", 0.5, 0.0, 0.2238], ["Ga", 0.6667, 0.3333, 0.2238], ["Ga", 0.8333, 0.6667, 0.2238], ["Ga", 0.8333, 0.1667, 0.2238], ["N", 0.1667, 0.6667, 0.2376], ["N", 0.3333, 1.0, 0.2376], ["N", 0.1667, 0.1667, 0.2376], ["N", 0.3333, 0.5, 0.2376], ["N", 0.5, 0.8333, 0.2376], ["N", 0.5, 0.3333, 0.2376], ["N", 0.6667, 0.6667, 0.2376], ["N", 0.8333, 1.0, 0.2376], ["N", 0.6667, 0.1667, 0.2376], ["N", 0.8333, 0.5, 0.2376], ["N", 0.0, 0.8333, 0.2376], ["N", 1.0, 0.3333, 0.2376], ["H", 0.3333, 1.0, 0.2596], ["H", 0.1667, 0.1667, 0.2596], ["H", 0.3333, 0.5, 0.2596], ["H", 0.5, 0.8333, 0.2596], ["H", 0.6667, 0.6667, 0.2596], ["H", 0.6667, 0.1667, 0.2596], ["H", 0.8333, 0.5, 0.2596], ["H", 0.0, 0.8333, 0.2596], ["H", 1.0, 0.3333, 0.2596], ["O", 0.2043, 0.3193, 0.8783], ["O", 0.7594, 0.2607, 0.8591], ["Nd", 0.9752, 0.9128, 0.8058], ["Nd", 0.2977, 0.8086, 0.6736], ["O", 0.1604, 0.0845, 0.8452], ["Nd", 0.2517, 0.9655, 0.8782], ["O", 0.3604, 0.1613, 0.9583], ["O", 0.7206, 0.8733, 0.8243], ["O", 0.4235, 0.4133, 0.7922], ["O", 0.1485, 0.8501, 0.8299], ["O", 0.2066, 0.4841, 0.7647], ["Ta", 0.9589, 0.4714, 0.6806], ["O", 0.8238, 0.3126, 0.9141], ["O", 0.992, 0.4702, 0.6419], ["O", 0.0769, 0.182, 0.8005], ["O", 0.8367, 0.199, 0.9629], ["O", 0.0128, 0.0068, 0.6421], ["O", 0.5044, 0.504, 0.6455], ["O", 0.5302, 0.0006, 0.962], ["Ta", 0.8322, 0.1816, 0.8877], ["O", 0.6159, 0.9503, 0.7657], ["O", 0.4789, 0.707, 0.7976], ["O", 0.7008, 0.4906, 0.8973], ["O", 0.5082, 0.3502, 0.6938], ["O", 0.541, 0.1456, 0.7336], ["Nd", 0.2955, 0.4774, 0.6782], ["O", 0.6802, 0.0208, 0.8986], ["Nd", 0.4319, 0.7184, 0.7474], ["Nd", 0.2798, 0.5585, 0.8741], ["Ta", 0.5386, 0.4137, 0.8765], ["O", 0.1091, 0.4774, 0.9111], ["O", 0.8779, 0.4488, 0.811], ["O", 0.0655, 0.6077, 0.8641], ["Nd", 0.006, 0.522, 0.7585], ["O", 0.6376, 0.3365, 0.6426], ["O", 0.0009, 0.7176, 0.7849], ["O", 0.2532, 0.2601, 0.7531], ["Ta", 0.6389, 0.4831, 0.6669], ["Ta", 0.2164, 0.8407, 0.7841], ["O", 0.602, 0.3755, 0.8379], ["O", 0.045, 0.6535, 0.6938], ["O", 0.0269, 0.0149, 0.9607], ["Ta", 0.014, 0.6491, 0.828], ["O", 0.2291, 0.7598, 0.75], ["Nd", 0.0819, 0.0589, 0.7302], ["Nd", 0.9478, 0.5651, 0.9108], ["O", 0.8322, 0.2617, 0.7555], ["O", 0.8933, 0.9969, 0.6941], ["Nd", 0.2594, 0.2618, 0.9298], ["O", 0.4849, 0.8446, 0.8489], ["Nd", 0.9519, 0.7997, 0.6735], ["Ta", 0.7075, 0.2983, 0.8224], ["Ta", 0.7651, 0.6744, 0.7388], ["O", 0.1759, 0.9825, 0.7735], ["Ta", 0.2352, 0.3574, 0.7853], ["Ta", 0.182, 0.1399, 0.6616], ["Nd", 0.6258, 0.6089, 0.8081], ["O", 0.1351, 0.8108, 0.6428], ["Ta", 0.5584, 0.89, 0.8119], ["O", 0.6912, 0.839, 0.6451], ["Nd", 0.6261, 0.605, 0.939], ["O", 0.3538, 0.6723, 0.7029], ["O", 0.944, 0.8127, 0.7256], ["O", 0.4381, 0.463, 0.9634], ["O", 0.3944, 0.921, 0.9125], ["O", 0.7202, 0.6324, 0.6956], ["O", 0.4439, 0.4544, 0.9055], ["O", 0.616, 0.8087, 0.9586], ["O", 0.6196, 0.982, 0.694], ["O", 0.9923, 0.4937, 0.9601], ["O", 0.6768, 0.1141, 0.8098], ["Nd", 0.5671, 0.1654, 0.6796], ["O", 0.4389, 0.2187, 0.8884], ["O", 0.8239, 0.822, 0.9085], ["O", 0.7846, 0.7791, 0.773], ["O", 0.6666, 0.3851, 0.9602], ["O", 0.8636, 0.6901, 0.8339], ["O", 0.8752, 0.7186, 0.9576], ["O", 0.0527, 0.4045, 0.7013], ["O", 0.476, 0.9897, 0.6449], ["O", 0.561, 0.5895, 0.7429], ["O", 0.1249, 0.0402, 0.9063], ["O", 0.1385, 0.3323, 0.963], ["O", 0.1994, 0.2419, 0.6952], ["O", 0.1562, 0.6445, 0.804], ["Nd", 0.5672, 0.1903, 0.933], ["Ta", 0.1138, 0.2216, 0.8451], ["O", 0.1759, 0.299, 0.6421], ["O", 0.8082, 0.1489, 0.6466], ["O", 0.2168, 0.4087, 0.8273], ["O", 0.922, 0.1352, 0.8563], ["O", 0.6045, 0.2671, 0.7855], ["Ta", 0.4628, 0.8316, 0.9373], ["Nd", 0.4946, 0.3379, 0.7465], ["Nd", 0.6687, 0.8216, 0.8734], ["O", 0.7699, 0.3953, 0.6902], ["O", 0.0852, 0.7998, 0.9153], ["O", 0.1713, 0.9993, 0.6891], ["O", 0.4046, 0.9255, 0.7973], ["O", 0.974, 0.1929, 0.9133], ["Ta", 0.7564, 0.9912, 0.6702], ["O", 0.3421, 0.1675, 0.6428], ["O", 0.8012, 0.6176, 0.6425], ["O", 0.4787, 0.7176, 0.9073], ["Ta", 0.9889, 0.8909, 0.9294], ["Ta", 0.6517, 0.138, 0.7638], ["Ta", 0.9933, 0.3342, 0.9419], ["O", 0.5374, 0.5723, 0.8563], ["O", 0.7679, 0.518, 0.751], ["O", 0.3075, 0.6454, 0.6444], ["O", 0.3201, 0.7076, 0.9609]]}, "structure_after_r2scan": {"lattice_angstrom": [[9.567, 5.524, 0.0], [-9.567, 5.524, 0.0], [0.0, 0.0, 46.421]], "sites_fractional": [["Ga", 0.0012, 0.4981, 0.6024], ["Ga", 0.162, 0.829, 0.6043], ["Ga", 0.0001, 0.9969, 0.6026], ["Ga", 0.1662, 0.3269, 0.6042], ["Ga", 0.329, 0.6617, 0.6053], ["Ga", 0.3359, 0.1642, 0.6027], ["Ga", 0.4988, 0.4987, 0.605], ["Ga", 0.6684, 0.8326, 0.6059], ["Ga", 0.4964, 0.997, 0.6072], ["Ga", 0.6657, 0.3321, 0.6038], ["Ga", 0.8306, 0.6592, 0.6037], ["Ga", 0.8343, 0.1671, 0.6051], ["N", 0.1666, 0.6649, 0.5897], ["N", 0.3324, 0.996, 0.5906], ["N", 0.1677, 0.1624, 0.5895], ["N", 0.3325, 0.4965, 0.5912], ["N", 0.5001, 0.8312, 0.5925], ["N", 0.5001, 0.3342, 0.5902], ["N", 0.665, 0.6654, 0.5913], ["N", 0.8329, 0.9997, 0.5909], ["N", 0.665, 0.1637, 0.5919], ["N", 0.8325, 0.4953, 0.5897], ["N", 0.9944, 0.8278, 0.5901], ["N", 0.001, 0.3291, 0.5905], ["Ga", 0.1672, 0.6669, 0.5483], ["Ga", 0.3335, 0.9991, 0.5488], ["Ga", 0.167, 0.1664, 0.548], ["Ga", 0.3334, 0.4998, 0.5489], ["Ga", 0.5001, 0.8334, 0.5497], ["Ga", 0.5, 0.334, 0.5484], ["Ga", 0.6663, 0.6669, 0.549], ["Ga", 0.8329, 1.0, 0.5488], ["Ga", 0.666, 0.1657, 0.5493], ["Ga", 0.8332, 0.4995, 0.5481], ["Ga", 0.9995, 0.8324, 0.5483], ["Ga", 0.0001, 0.3323, 0.5485], ["N", 0.0, 0.5, 0.5347], ["N", 0.1667, 0.8333, 0.5347], ["N", 0.0, 0.0, 0.5347], ["N", 0.1667, 0.3333, 0.5347], ["N", 0.3333, 0.6667, 0.5347], ["N", 0.3333, 0.1667, 0.5347], ["N", 0.5, 0.5, 0.5347], ["N", 0.6667, 0.8333, 0.5347], ["N", 0.5, 0.0, 0.5347], ["N", 0.6667, 0.3333, 0.5347], ["N", 0.8333, 0.6667, 0.5347], ["N", 0.8333, 0.1667, 0.5347], ["Ga", 0.0, 0.5, 0.4925], ["Ga", 0.1667, 0.8333, 0.4925], ["Ga", 0.0, 0.0, 0.4925], ["Ga", 0.1667, 0.3333, 0.4925], ["Ga", 0.3333, 0.6667, 0.4925], ["Ga", 0.3333, 0.1667, 0.4925], ["Ga", 0.5, 0.5, 0.4925], ["Ga", 0.6667, 0.8333, 0.4925], ["Ga", 0.5, 0.0, 0.4925], ["Ga", 0.6667, 0.3333, 0.4925], ["Ga", 0.8333, 0.6667, 0.4925], ["Ga", 0.8333, 0.1667, 0.4925], ["N", 0.1667, 0.6667, 0.4787], ["N", 0.3333, 1.0, 0.4787], ["N", 0.1667, 0.1667, 0.4787], ["N", 0.3333, 0.5, 0.4787], ["N", 0.5, 0.8333, 0.4787], ["N", 0.5, 0.3333, 0.4787], ["N", 0.6667, 0.6667, 0.4787], ["N", 0.8333, 1.0, 0.4787], ["N", 0.6667, 0.1667, 0.4787], ["N", 0.8333, 0.5, 0.4787], ["N", 0.0, 0.8333, 0.4787], ["N", 1.0, 0.3333, 0.4787], ["Ga", 0.1667, 0.6667, 0.4366], ["Ga", 0.3333, 1.0, 0.4366], ["Ga", 0.1667, 0.1667, 0.4366], ["Ga", 0.3333, 0.5, 0.4366], ["Ga", 0.5, 0.8333, 0.4366], ["Ga", 0.5, 0.3333, 0.4366], ["Ga", 0.6667, 0.6667, 0.4366], ["Ga", 0.8333, 1.0, 0.4366], ["Ga", 0.6667, 0.1667, 0.4366], ["Ga", 0.8333, 0.5, 0.4366], ["Ga", 0.0, 0.8333, 0.4366], ["Ga", 1.0, 0.3333, 0.4366], ["N", 0.0, 0.5, 0.4228], ["N", 0.1667, 0.8333, 0.4228], ["N", 0.0, 0.0, 0.4228], ["N", 0.1667, 0.3333, 0.4228], ["N", 0.3333, 0.6667, 0.4228], ["N", 0.3333, 0.1667, 0.4228], ["N", 0.5, 0.5, 0.4228], ["N", 0.6667, 0.8333, 0.4228], ["N", 0.5, 0.0, 0.4228], ["N", 0.6667, 0.3333, 0.4228], ["N", 0.8333, 0.6667, 0.4228], ["N", 0.8333, 0.1667, 0.4228], ["Ga", 0.0, 0.5, 0.3806], ["Ga", 0.1667, 0.8333, 0.3806], ["Ga", 0.0, 0.0, 0.3806], ["Ga", 0.1667, 0.3333, 0.3806], ["Ga", 0.3333, 0.6667, 0.3806], ["Ga", 0.3333, 0.1667, 0.3806], ["Ga", 0.5, 0.5, 0.3806], ["Ga", 0.6667, 0.8333, 0.3806], ["Ga", 0.5, 0.0, 0.3806], ["Ga", 0.6667, 0.3333, 0.3806], ["Ga", 0.8333, 0.6667, 0.3806], ["Ga", 0.8333, 0.1667, 0.3806], ["N", 0.1667, 0.6667, 0.3668], ["N", 0.3333, 1.0, 0.3668], ["N", 0.1667, 0.1667, 0.3668], ["N", 0.3333, 0.5, 0.3668], ["N", 0.5, 0.8333, 0.3668], ["N", 0.5, 0.3333, 0.3668], ["N", 0.6667, 0.6667, 0.3668], ["N", 0.8333, 1.0, 0.3668], ["N", 0.6667, 0.1667, 0.3668], ["N", 0.8333, 0.5, 0.3668], ["N", 0.0, 0.8333, 0.3668], ["N", 1.0, 0.3333, 0.3668], ["H", 0.3333, 1.0, 0.3449], ["H", 0.1667, 0.1667, 0.3449], ["H", 0.3333, 0.5, 0.3449], ["H", 0.5, 0.8333, 0.3449], ["H", 0.6667, 0.6667, 0.3449], ["H", 0.6667, 0.1667, 0.3449], ["H", 0.8333, 0.5, 0.3449], ["H", 0.0, 0.8333, 0.3449], ["H", 1.0, 0.3333, 0.3449], ["Ga", 0.9967, 0.4985, 0.0004], ["Ga", 0.1684, 0.8357, 0.0067], ["Ga", 0.0029, 0.0061, 0.0006], ["Ga", 0.1669, 0.3367, 0.0021], ["Ga", 0.3342, 0.6729, 0.9994], ["Ga", 0.3405, 0.1702, 0.9975], ["Ga", 0.4901, 0.4925, 0.0006], ["Ga", 0.6627, 0.8346, 0.9982], ["Ga", 0.5075, 0.0042, 0.0007], ["Ga", 0.6699, 0.3444, 0.9982], ["Ga", 0.8375, 0.6711, 0.9972], ["Ga", 0.8325, 0.1703, 0.0009], ["N", 0.1651, 0.6668, 0.0138], ["N", 0.337, 0.0021, 0.0133], ["N", 0.1729, 0.1705, 0.0134], ["N", 0.3305, 0.5066, 0.0144], ["N", 0.5004, 0.8355, 0.0145], ["N", 0.5003, 0.3328, 0.0145], ["N", 0.6666, 0.6664, 0.0114], ["N", 0.8317, 0.9997, 0.013], ["N", 0.6678, 0.1749, 0.014], ["N", 0.8364, 0.508, 0.0136], ["N", 0.0007, 0.8362, 0.0138], ["N", 0.0006, 0.336, 0.0153], ["Ga", 0.1665, 0.6647, 0.0564], ["Ga", 0.3359, 0.0026, 0.0562], ["Ga", 0.1685, 0.1675, 0.0556], ["Ga", 0.3332, 0.5012, 0.0561], ["Ga", 0.5004, 0.8334, 0.056], ["Ga", 0.5004, 0.333, 0.0557], ["Ga", 0.6668, 0.6666, 0.0545], ["Ga", 0.8322, 0.9997, 0.0554], ["Ga", 0.6671, 0.1689, 0.0557], ["Ga", 0.833, 0.5008, 0.0554], ["Ga", 0.9978, 0.8329, 0.0564], ["Ga", 0.9999, 0.3335, 0.0565], ["N", 0.0, 0.5, 0.0697], ["N", 0.1667, 0.8333, 0.0697], ["N", 0.0, 0.0, 0.0697], ["N", 0.1667, 0.3333, 0.0697], ["N", 0.3333, 0.6667, 0.0697], ["N", 0.3333, 0.1667, 0.0697], ["N", 0.5, 0.5, 0.0697], ["N", 0.6667, 0.8333, 0.0697], ["N", 0.5, 0.0, 0.0697], ["N", 0.6667, 0.3333, 0.0697], ["N", 0.8333, 0.6667, 0.0697], ["N", 0.8333, 0.1667, 0.0697], ["Ga", 0.0, 0.5, 0.1119], ["Ga", 0.1667, 0.8333, 0.1119], ["Ga", 0.0, 0.0, 0.1119], ["Ga", 0.1667, 0.3333, 0.1119], ["Ga", 0.3333, 0.6667, 0.1119], ["Ga", 0.3333, 0.1667, 0.1119], ["Ga", 0.5, 0.5, 0.1119], ["Ga", 0.6667, 0.8333, 0.1119], ["Ga", 0.5, 0.0, 0.1119], ["Ga", 0.6667, 0.3333, 0.1119], ["Ga", 0.8333, 0.6667, 0.1119], ["Ga", 0.8333, 0.1667, 0.1119], ["N", 0.1667, 0.6667, 0.1257], ["N", 0.3333, 1.0, 0.1257], ["N", 0.1667, 0.1667, 0.1257], ["N", 0.3333, 0.5, 0.1257], ["N", 0.5, 0.8333, 0.1257], ["N", 0.5, 0.3333, 0.1257], ["N", 0.6667, 0.6667, 0.1257], ["N", 0.8333, 1.0, 0.1257], ["N", 0.6667, 0.1667, 0.1257], ["N", 0.8333, 0.5, 0.1257], ["N", 0.0, 0.8333, 0.1257], ["N", 1.0, 0.3333, 0.1257], ["Ga", 0.1667, 0.6667, 0.1678], ["Ga", 0.3333, 1.0, 0.1678], ["Ga", 0.1667, 0.1667, 0.1678], ["Ga", 0.3333, 0.5, 0.1678], ["Ga", 0.5, 0.8333, 0.1678], ["Ga", 0.5, 0.3333, 0.1678], ["Ga", 0.6667, 0.6667, 0.1678], ["Ga", 0.8333, 1.0, 0.1678], ["Ga", 0.6667, 0.1667, 0.1678], ["Ga", 0.8333, 0.5, 0.1678], ["Ga", 0.0, 0.8333, 0.1678], ["Ga", 1.0, 0.3333, 0.1678], ["N", 0.0, 0.5, 0.1816], ["N", 0.1667, 0.8333, 0.1816], ["N", 0.0, 0.0, 0.1816], ["N", 0.1667, 0.3333, 0.1816], ["N", 0.3333, 0.6667, 0.1816], ["N", 0.3333, 0.1667, 0.1816], ["N", 0.5, 0.5, 0.1816], ["N", 0.6667, 0.8333, 0.1816], ["N", 0.5, 0.0, 0.1816], ["N", 0.6667, 0.3333, 0.1816], ["N", 0.8333, 0.6667, 0.1816], ["N", 0.8333, 0.1667, 0.1816], ["Ga", 0.0, 0.5, 0.2238], ["Ga", 0.1667, 0.8333, 0.2238], ["Ga", 0.0, 0.0, 0.2238], ["Ga", 0.1667, 0.3333, 0.2238], ["Ga", 0.3333, 0.6667, 0.2238], ["Ga", 0.3333, 0.1667, 0.2238], ["Ga", 0.5, 0.5, 0.2238], ["Ga", 0.6667, 0.8333, 0.2238], ["Ga", 0.5, 0.0, 0.2238], ["Ga", 0.6667, 0.3333, 0.2238], ["Ga", 0.8333, 0.6667, 0.2238], ["Ga", 0.8333, 0.1667, 0.2238], ["N", 0.1667, 0.6667, 0.2376], ["N", 0.3333, 1.0, 0.2376], ["N", 0.1667, 0.1667, 0.2376], ["N", 0.3333, 0.5, 0.2376], ["N", 0.5, 0.8333, 0.2376], ["N", 0.5, 0.3333, 0.2376], ["N", 0.6667, 0.6667, 0.2376], ["N", 0.8333, 1.0, 0.2376], ["N", 0.6667, 0.1667, 0.2376], ["N", 0.8333, 0.5, 0.2376], ["N", 0.0, 0.8333, 0.2376], ["N", 1.0, 0.3333, 0.2376], ["H", 0.3333, 1.0, 0.2596], ["H", 0.1667, 0.1667, 0.2596], ["H", 0.3333, 0.5, 0.2596], ["H", 0.5, 0.8333, 0.2596], ["H", 0.6667, 0.6667, 0.2596], ["H", 0.6667, 0.1667, 0.2596], ["H", 0.8333, 0.5, 0.2596], ["H", 0.0, 0.8333, 0.2596], ["H", 1.0, 0.3333, 0.2596], ["O", 0.2025, 0.2993, 0.8795], ["O", 0.7102, 0.2196, 0.8619], ["Nd", 0.9627, 0.8977, 0.8076], ["Nd", 0.3024, 0.8083, 0.6723], ["O", 0.1299, 0.0553, 0.8481], ["Nd", 0.2355, 0.9536, 0.8808], ["O", 0.3616, 0.1584, 0.9584], ["O", 0.7136, 0.8692, 0.8243], ["O", 0.4278, 0.4102, 0.792], ["O", 0.1242, 0.8219, 0.837], ["O", 0.1954, 0.462, 0.7673], ["Ta", 0.9757, 0.4781, 0.6802], ["O", 0.8193, 0.3072, 0.9147], ["O", 0.9926, 0.4767, 0.6411], ["O", 0.0737, 0.1655, 0.8025], ["O", 0.8475, 0.1985, 0.9628], ["O", 0.0137, 0.004, 0.6428], ["O", 0.5089, 0.5049, 0.6464], ["O", 0.5375, 0.0085, 0.9615], ["Ta", 0.8169, 0.17, 0.8891], ["O", 0.5741, 0.9291, 0.7662], ["O", 0.4691, 0.6935, 0.7988], ["O", 0.6844, 0.4841, 0.9006], ["O", 0.5264, 0.3535, 0.6952], ["O", 0.5396, 0.1461, 0.7331], ["Nd", 0.305, 0.4822, 0.6781], ["O", 0.6758, 0.0034, 0.902], ["Nd", 0.4077, 0.6916, 0.7495], ["Nd", 0.2973, 0.5401, 0.877], ["Ta", 0.5278, 0.4066, 0.8781], ["O", 0.1162, 0.4744, 0.9114], ["O", 0.8443, 0.4259, 0.8153], ["O", 0.9765, 0.5655, 0.8712], ["Nd", 0.9864, 0.498, 0.7687], ["O", 0.6461, 0.3393, 0.6433], ["O", 0.9788, 0.6961, 0.7903], ["O", 0.2563, 0.2406, 0.7558], ["Ta", 0.6462, 0.4854, 0.6672], ["Ta", 0.1937, 0.8105, 0.7912], ["O", 0.5704, 0.3522, 0.8403], ["O", 0.0602, 0.6624, 0.6923], ["O", 0.0225, 0.0022, 0.9618], ["Ta", 0.9749, 0.6272, 0.8347], ["O", 0.2095, 0.7229, 0.7584], ["Nd", 0.103, 0.0456, 0.7303], ["Nd", 0.914, 0.5524, 0.92], ["O", 0.821, 0.2478, 0.7593], ["O", 0.9318, 0.0118, 0.6941], ["Nd", 0.2593, 0.2538, 0.9297], ["O", 0.4753, 0.816, 0.8513], ["Nd", 0.9622, 0.7998, 0.6748], ["Ta", 0.6747, 0.2716, 0.8249], ["Ta", 0.7643, 0.6674, 0.7398], ["O", 0.1599, 0.953, 0.7777], ["Ta", 0.235, 0.3407, 0.7872], ["Ta", 0.1852, 0.1416, 0.6632], ["Nd", 0.6182, 0.6078, 0.8086], ["O", 0.1386, 0.812, 0.6426], ["Ta", 0.5414, 0.874, 0.8139], ["O", 0.7027, 0.8525, 0.646], ["Nd", 0.6129, 0.6151, 0.9371], ["O", 0.3622, 0.6798, 0.7033], ["O", 0.9445, 0.807, 0.7273], ["O", 0.4418, 0.4578, 0.9631], ["O", 0.3931, 0.9217, 0.9122], ["O", 0.7306, 0.6336, 0.6962], ["O", 0.4275, 0.454, 0.9056], ["O", 0.6213, 0.8122, 0.9592], ["O", 0.6679, 0.0167, 0.6945], ["O", 0.9972, 0.4906, 0.9609], ["O", 0.6558, 0.0943, 0.8104], ["Nd", 0.5919, 0.174, 0.6811], ["O", 0.4262, 0.2144, 0.8928], ["O", 0.8165, 0.8163, 0.9084], ["O", 0.7788, 0.77, 0.7743], ["O", 0.6767, 0.3797, 0.9597], ["O", 0.8332, 0.6837, 0.8359], ["O", 0.8591, 0.701, 0.9566], ["O", 0.0783, 0.4103, 0.6972], ["O", 0.4825, 0.9962, 0.6467], ["O", 0.5584, 0.5832, 0.7425], ["O", 0.1188, 0.035, 0.9077], ["O", 0.1445, 0.327, 0.9622], ["O", 0.2245, 0.2487, 0.6967], ["O", 0.1187, 0.61, 0.8121], ["Nd", 0.5614, 0.1892, 0.9323], ["Ta", 0.1019, 0.2055, 0.8465], ["O", 0.1779, 0.2993, 0.6432], ["O", 0.832, 0.1609, 0.6457], ["O", 0.2212, 0.3924, 0.8291], ["O", 0.9113, 0.1392, 0.8566], ["O", 0.5816, 0.2465, 0.7866], ["Ta", 0.4722, 0.8408, 0.9363], ["Nd", 0.4982, 0.3384, 0.7469], ["Nd", 0.6692, 0.8155, 0.8723], ["O", 0.7883, 0.3947, 0.691], ["O", 0.0729, 0.7895, 0.9158], ["O", 0.1846, 0.9957, 0.6893], ["O", 0.3784, 0.9022, 0.8061], ["O", 0.9705, 0.1882, 0.9128], ["Ta", 0.7927, 0.0095, 0.6699], ["O", 0.3406, 0.1694, 0.6429], ["O", 0.8076, 0.6256, 0.6431], ["O", 0.4882, 0.7158, 0.9088], ["Ta", 0.9806, 0.8846, 0.9294], ["Ta", 0.6362, 0.1254, 0.7647], ["Ta", 0.0023, 0.3337, 0.9404], ["O", 0.5344, 0.57, 0.8579], ["O", 0.7641, 0.509, 0.7525], ["O", 0.3101, 0.6438, 0.6443], ["O", 0.3314, 0.7176, 0.9606]]}, "definitions": "The barrier for holes is the channel's valence edge less the insulator's, and that for electrons is the insulator's conduction edge less the channel's. By our own rule, the glass's valence edge passes over one filled level for every 20 anions, which in oxides usually puts it 0.2 to 0.7 eV under the highest, and with nitrogen can put it further. Its conduction edge passes over up to as many empty levels that are spread over fewer than ten atoms.", "run_times": ["r²SCAN and HSE06 on the channel's crystal in our DFT code (4 atoms): 11 s on 16 vCPUs (Intel Xeon).", "melt, quench and vibrations of the glass with PET-MAD, 6 runs (96 atoms): 1,132 to 1,671 s each on 4 vCPUs (AMD EPYC, Intel Xeon).", "r²SCAN relaxation of the glass in our DFT code, 6 runs (96 atoms): 250 to 911 s each on 16 vCPUs (AMD EPYC, Intel Xeon).", "levels of the glass in our DFT code, once with HSE06 and twice with dielectric-dependent PBE0, 6 runs (96 atoms): 304 to 389 s each on 16 vCPUs (Intel Xeon).", "melt and quench of the insulator on the channel with PET-MAD, 10 runs (279 atoms): 977 to 1,792 s each on 16 vCPUs (AMD EPYC).", "r²SCAN relaxation of the stack in our DFT code, 10 runs (369 atoms): 523 to 951 s each on 16 vCPUs (AMD EPYC, Intel Xeon)."]}